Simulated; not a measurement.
{"formula": "CoP2O6", "space_group": "C2/c", "property": "altermagnetism and spin splitting", "method": {"name": "r²SCAN+U (U = 2.3 eV on Co)", "program": "dft", "known_error": "Its classing of a given order agreed with a second analysis for all 137 antiferromagnets in our tests, so it is as sure as the calculated order and structure."}, "notes": ["The remaining notes are on the crystal's structure and ground state.", "A crystal with this formula and space group has been made, but this one began from another, predicted structure, and needn't have the same arrangement of atoms.", "In our tests on oxides, the gap in r²SCAN with a U missed measured ones by 0.5 eV on average, and was about as often too wide as too narrow.", "r²SCAN+U can choose the wrong magnetic order, or give one to a crystal that really has none."], "caution": "The crystal's structure or ground state is in some doubt; see the notes after the results.", "structure": {"cell": {"a": 9.793, "b": 8.872, "c": 4.994, "beta": 108.43}, "sites": [["Co", "4e", 0, 0.1127, 0.25], ["P", "8f", 0.2118, 0.4106, 0.2398], ["O", "8f", 0.15, 0.2571, 0.1921], ["O", "8f", 0.127, 0.0713, 0.6597], ["O", "8f", 0.1467, 0.4946, 0.4565]], "relaxed_in": "r²SCAN+U (U = 2.3 eV on Co)", "starting_structure": "a calculated one from the Alexandria database"}, "values": {"is_altermagnet": false, "largest_spin_moment_within_a_sphere_μB": 2.63}, "ground_state": {"method": "r²SCAN+U", "program": "dft", "energy_above_hull_meV_per_atom": 0, "magnetic_order": "antiferromagnetic"}, "notes_on_the_results": {"notes": ["In the calculated order, spins are parallel out to 4.99 Å, and opposed in all of the Co–Co pairs at 5.33 Å and in all at 6.61 Å. The real crystal's pattern can be another.", "It isn't an altermagnet, since a translation takes one spin's atoms to the other's, which makes the two spins' bands the same at every k-point. None of the orders that were searched is one.", "The remaining notes are on the crystal's structure and ground state.", "The crystal's relaxation moved far from the starting structure."]}}